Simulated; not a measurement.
{"formula": "Mo2Cr", "space_group": "Cmcm", "property": "relaxed structure and formation energy", "method": {"name": "r²SCAN", "program": "dft", "known_error": "On magnetic metals in our tests, it missed measured formation enthalpies by 0.08 eV per atom and volumes by 2% on average. Its competing phases and elements may have used any of our builds. Put on one zero, their energies agreed within 0.13 meV per atom in nine of ten, but about one magnetic run in fifty ended in another state."}, "notes": ["A learned potential took the relaxation's first steps, and DFT finished it. No distortion of lower symmetry was looked for, except any that an order of spins or orbitals brings, so the crystal may be unstable against one.", "The hull is built from a list of measured and predicted phases of these elements, in the same method. Most of those were relaxed by a learned potential and then loosely by DFT, which in a few left the potential's cell as it was.", "In our tests the cohesive energies of 22 transition metals missed by 0.4 eV per atom on average, and a compound carries its elements' errors in proportion.", "The states at the Fermi level are averaged over about 0.1 eV.", "A label such as Mo1 counts that element's sites, in the structure's order.", "The formation energy is relative to bcc Mo and antiferromagnetic bcc Cr.", "Our list of phases has no other structure of this formula, so none was compared.", "r²SCAN puts the magnetic metals Cr, Fe and Co too low in energy beside many of their compounds, so one that has been made can seem unstable, most of all where that element is among its competing phases. In our tests, the formation energies of CoSb, Co₂P, Zr₂Co, HfCo₂, FeGe, FeSi and Cr₃Si lay about 0.1 to 0.2 eV per atom above measured ones, but those of Pt's alloys with Cr or Fe (CrPt₃, FePt, FePt₃ and Fe₃Pt) lay about as far below.", "r²SCAN can give a metal moments that are too large, or that the real one lacks, and can choose the wrong order."], "values": {"formation_energy_eV_per_atom": 0.143, "energy_above_hull_meV_per_atom": 143, "cohesive_energy_eV_per_atom": 4.77, "band_gap_eV": 0.0, "states_at_fermi_level_per_eV_per_atom": 0.39, "unenhanced_sommerfeld_coefficient_mJ_per_K2_per_mol_of_atoms": 0.92, "density_g_per_cm3": 9.32, "volume_Å3_per_atom": 14.49, "magnetic_order": "antiferromagnetic", "kind_of_order_is_decided_in_this_method": true, "net_moment_μB_per_formula_unit": 0.0, "dimensions_of_bonding": 3, "is_polar": false, "nearest_neighbours_Å": {"Mo–Cr": 2.61, "Mo–Mo": 2.66}, "neighbours": {"Mo1": "6 Cr (2 at 2.61 and 4 at 2.66 Å) and 8 Mo (2 at 2.67 and 6 at 3.02 to 3.10 Å)", "Mo2": "10 Mo (6 at 2.66 to 2.67 and 4 at 3.08 to 3.10 Å) and 4 Cr (2 at 2.69 and 2 at 3.08 Å)", "Cr": "10 Mo (8 at 2.61 to 2.69 and 2 at 3.08 Å) and 4 Cr (2 at 3.02 and 2 at 3.08 Å)"}, "lowest_mixture_of_other_formulas": [{"formula": "Mo", "share_of_atoms": 0.667}, {"formula": "Cr", "share_of_atoms": 0.333}], "energy_above_that_mixture_meV_per_atom": 143}, "structure": {"cell": {"a": 3.079, "b": 12.996, "c": 4.344}, "sites": [["Mo", "4c", 0, 0.081, 0.25], ["Mo", "4c", 0, 0.7492, 0.25], ["Cr", "4c", 0, 0.4191, 0.25]], "relaxed_in": "r²SCAN", "before_relaxation": {"source": "a calculated one from the Alexandria database", "space_group": "Cmcm", "cell": {"a": 3.085, "b": 12.954, "c": 4.362}, "sites": [["Mo", "4c", 0, 0.0792, 0.25], ["Mo", "4c", 0, 0.7515, 0.25], ["Cr", "4c", 0, 0.4186, 0.25]]}}, "run_times": {"relaxation_and_ground_state": ["The learned potential PET-OMat, first guess at the structure, which DFT may not use (6 atoms): 9 s on 4 vCPUs (AMD EPYC).", "r²SCAN single point, 2 runs (6 atoms): 9 s (144 k-points, spin-polarised) and 17 s (1,120 k-points) on 4 vCPUs (Intel Xeon).", "r²SCAN relaxation, 2 runs (6 atoms): 16 s (450 k-points, 6 steps) and 20 s (1,120 k-points, 5 steps) on 4 vCPUs.", "r²SCAN single point, 18 runs: from 5 s (6 atoms, 560 k-points, light settings) to 87 s (12 atoms, 280 k-points, spin-polarised, light settings) on 4 vCPUs, summing to 10 min.", "r²SCAN single point, 4 runs (spin-polarised, light settings): from 21 s (6 atoms, 480 k-points) to 5.0 min (12 atoms, 240 k-points) on 4 vCPUs, summing to 10 min.", "r²SCAN relaxation, 4 runs: from 24 s (6 atoms, 450 k-points, 6 steps) to 92 s (12 atoms, 528 k-points, spin-polarised, 5 steps) on 4 vCPUs (Intel Xeon), summing to 3.2 min.", "r²SCAN single point with band energies (12 atoms, 528 k-points, bands at 252 k-points, spin-polarised): 2.1 min on 4 vCPUs (Intel Xeon Platinum 8488C).", "Together these used 1.8 vCPU-hours."]}}